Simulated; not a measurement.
{"material": "amorphous Bi₆₀La₂₅Nb₁₅ oxide", "family": "optical oxide films and glasses", "design": {"base": "Bi", "second": "Nb", "second_percent": 15, "third": "La", "third_percent": 25, "fourth": null, "fourth_percent": 0}, "nominal_atomic_percent": {"Bi": 22.64, "La": 9.43, "Nb": 5.66, "O": 62.26}, "method": "One cell of this glass, which learned potentials quenched from the melt and DFT then relaxed. One cell's values scatter about the glass's. Springs kept the hot anions from pairing. So fast a quench leaves more disorder than a real glass has, and the composition may really crystallise or unmix. VASP then calculated the cells in r²SCAN+rVV10 at one k-point, without spin. A cell counts as relaxed if no force is over 0.15 eV/Å. A learned potential proposes how the ions follow a strain or a field, and directions in which it slides are pinned. That can leave one cell's modulus a fifth too high. The moduli are Voigt's averages, an upper bound. Neighbours are counted within 1.32 times the cation's usual distance to its three nearest anions, and their means are over the cations. The mean bond length averages each kind of bond's median. The formation energy is from the elements' crystals and molecules, whose runs had their own cutoff and k-meshes, with no correction. ε∞ and the Born charges are plain r²SCAN's. ε∞ and the Born charges are from our DFT code, by perturbation theory on a 3×3×3 mesh, and the ions' part of κ from its r²SCAN+rVV10 forces at one k-point. For the charges and the ions' part, our DFT code first relaxed each cell's atoms and volume again, in r²SCAN+rVV10. ε∞, the other values and any relaxed structure shown are of the cells as VASP had relaxed them. The spectrum is VASP's r²SCAN+U, with a U of 3 eV on La's 4f shell, in Dudarev's form. It is of independent electrons on a 2×2×2 mesh, with the empty bands raised by HSE06's shift from r²SCAN+U's levels. Tauc's line is fitted where α is 30,000 to 200,000 per cm, and no gap is given where it ends well below the cells' lowest transitions. The index is at 633 nm, from our DFT code's ε∞, with that spectrum's dispersion.", "check_against_measurements": {"summary": "Against measurements on dense films and bulk glasses of oxides and oxynitrides, this method's mean error, and its root-mean-square error in a change, were: density 1% low and 5% (45 cases); Young's modulus 18% low and 21% (29 cases); index 1% high and 3% (34 cases); dielectric constant κ 3% low and 37% (76 cases); Tauc gap 13% low and 23% (31 cases, and 1 with no value). Over amorphous materials of all sorts, they were 1% high and 2% for 50 bond lengths, and 1% high and 13% for 53 coordination numbers. No formation energy or thermal conductivity was compared. Those cases had ε∞, the Born charges and the forces from VASP, so the index and κ with our DFT code's haven't been compared with measurements. Those cases had no U on La, so the Tauc gap and the index with it haven't been compared with measurements.", "properties": {"density": {"bar": "met", "least_change_taken_as_resolved": "12%"}, "Young's modulus": {"bar": "missed, with an error in a change of 21% (23% among films), against a bar of 11% and 64% for predicting no change", "least_change_taken_as_resolved": "26%"}, "refractive index": {"bar": "missed, with an error in a change of 4.1% among films, against a bar of 3.5% and 19% for predicting no change", "least_change_taken_as_resolved": "7%"}, "dielectric constant κ": {"bar": "missed, with an error in a change of 37% (45% among films), against a bar of 15% and 90% for predicting no change", "least_change_taken_as_resolved": "57%"}, "Tauc gap": {"bar": "missed, with an error in a change of 23%, against a bar of 9% and 39% for predicting no change", "least_change_taken_as_resolved": "26%"}, "mean bond length": {"bar": "missed, with an error in a change of 2.7% among films, against a bar of 2% and 22% for predicting no change", "least_change_taken_as_resolved": "4%"}, "mean coordination number": {"bar": "missed, with an error in a change of 13% (15% among films), against a bar of 10% and 69% for predicting no change", "least_change_taken_as_resolved": "17%"}}}, "atoms_in_the_cell": {"Bi": 23, "La": 9, "Nb": 6, "O": 63}, "density_g_per_cm3": 7.55, "youngs_modulus_gpa": null, "mean_coordination": 5.421, "mean_bond_length_angstrom": 2.27, "formation_energy_ev_per_atom": -2.189, "static_dielectric_constant": 27.284, "refractive_index": 2.328, "tauc_gap_ev": 3.335, "bulk_modulus_gpa": null, "shear_modulus_gpa": null, "electronic_dielectric_constant": 5.075, "hse06_gap_between_levels_at_gamma_ev": 3.358, "failures": [], "structure_from_the_learned_potential": {"cubic_cell_side_angstrom": 11.997, "positions_angstrom": {"Bi": [[5.556, 10.137, 2.122], [9.723, 6.272, 0.854], [11.973, 9.091, 6.602], [2.913, 9.762, 8.244], [10.208, 2.732, 7.275], [6.145, 7.095, 0.398], [6.359, 1.954, 9.201], [11.39, 9.339, 1.624], [2.723, 8.49, 0.201], [4.528, 2.256, 5.254], [6.602, 11.262, 5.869], [4.787, 5.8, 9.232], [0.199, 0.37, 9.664], [9.129, 0.088, 0.268], [9.267, 3.747, 3.643], [1.554, 0.825, 6.231], [3.504, 4.333, 0.586], [6.163, 10.146, 10.152], [7.999, 7.953, 7.768], [0.04, 5.597, 8.916], [11.391, 3.13, 0.286], [2.553, 3.219, 8.844], [10.845, 6.238, 5.743]], "La": [[7.092, 4.513, 6.42], [2.511, 5.222, 5.703], [6.573, 2.726, 1.33], [5.515, 5.957, 3.48], [3.536, 0.463, 10.952], [9.729, 0.157, 3.836], [2.669, 9.18, 4.031], [8.395, 4.615, 9.924], [10.877, 8.769, 9.881]], "Nb": [[8.562, 8.943, 4.351], [9.092, 11.314, 8.072], [0.92, 2.551, 3.215], [5.159, 8.201, 6.043], [1.266, 5.814, 2.652], [3.614, 0.859, 2.448]], "O": [[7.234, 4.246, 3.463], [1.585, 10.286, 6.055], [4.148, 2.262, 0.754], [10.667, 4.009, 9.042], [4.724, 10.124, 6.346], [0.159, 1.391, 4.653], [3.655, 4.358, 10.446], [4.276, 11.609, 1.106], [8.976, 10.216, 9.659], [2.839, 2.208, 3.988], [9.136, 7.725, 5.857], [1.374, 3.901, 1.758], [7.1, 6.436, 10.727], [7.752, 10.64, 3.796], [9.472, 4.646, 5.674], [2.739, 2.71, 6.593], [0.78, 4.223, 4.16], [3.973, 8.73, 1.853], [11.215, 2.357, 2.3], [9.683, 0.939, 8.64], [5.097, 8.45, 4.106], [8.403, 1.245, 1.839], [5.811, 7.989, 7.907], [8.001, 5.933, 7.972], [11.883, 9.716, 11.585], [3.195, 5.185, 7.931], [4.804, 4.284, 5.183], [8.977, 11.403, 6.151], [3.985, 10.072, 10.235], [5.937, 4.144, 8.543], [1.139, 7.016, 4.106], [10.745, 6.943, 7.903], [1.725, 6.808, 1.116], [10.849, 10.361, 7.836], [1.798, 1.203, 1.996], [5.544, 4.895, 1.198], [5.239, 1.703, 3.143], [4.236, 7.084, 11.515], [9.45, 4.217, 0.377], [6.195, 6.582, 5.65], [4.141, 1.865, 9.178], [7.118, 11.351, 8.003], [3.154, 5.545, 3.183], [2.113, 11.595, 8.849], [6.352, 9.434, 0.224], [7.17, 9.22, 5.902], [1.438, 1.71, 10.659], [10.483, 6.621, 10.924], [1.303, 9.657, 2.244], [0.964, 8.696, 8.5], [10.459, 11.261, 1.709], [10.292, 9.597, 4.051], [8.043, 7.771, 3.086], [5.967, 0.156, 10.679], [0.294, 1.468, 7.803], [8.888, 2.091, 4.799], [11.335, 5.808, 2.11], [3.389, 7.581, 6.06], [8.257, 3.116, 7.952], [7.073, 2.868, 10.964], [3.611, 11.43, 3.657], [0.379, 5.055, 6.898], [10.53, 1.405, 11.474]]}}, "structure_relaxed_by_dft": {"cubic_cell_side_angstrom": 11.879, "positions_angstrom": {"Bi": [[5.591, 10.051, 2.174], [9.504, 6.272, 0.797], [11.81, 8.909, 6.489], [2.926, 9.596, 8.068], [10.185, 2.704, 7.22], [6.021, 7.054, 0.399], [6.275, 1.923, 9.048], [11.326, 9.223, 1.712], [2.656, 8.545, 0.229], [4.46, 2.161, 5.191], [6.607, 11.187, 5.782], [4.715, 5.776, 9.118], [0.049, 0.389, 9.738], [8.956, 0.027, 0.236], [9.134, 3.742, 3.491], [1.566, 0.665, 6.439], [3.327, 4.284, 0.569], [6.125, 10.018, 10.037], [8.092, 7.825, 7.667], [0.046, 5.55, 8.907], [11.268, 3.114, 0.328], [2.463, 3.176, 8.811], [10.862, 6.032, 5.595]], "La": [[7.058, 4.393, 6.291], [2.478, 5.061, 5.641], [6.448, 2.72, 1.281], [5.335, 5.859, 3.411], [3.504, 0.419, 10.83], [9.685, 0.299, 3.785], [2.766, 9.116, 4.027], [8.293, 4.544, 9.814], [10.808, 8.7, 9.802]], "Nb": [[8.651, 8.899, 4.294], [9.016, 11.225, 8.035], [0.806, 2.52, 3.334], [5.306, 8.083, 5.927], [1.138, 5.812, 2.619], [3.468, 0.863, 2.406]], "O": [[7.092, 4.275, 3.254], [1.656, 10.051, 6.015], [3.999, 2.202, 0.739], [10.572, 3.922, 9.039], [4.695, 9.97, 6.201], [0.025, 1.412, 4.677], [3.668, 4.297, 10.334], [4.074, 11.435, 1.134], [8.92, 10.158, 9.666], [2.718, 2.341, 3.972], [9.174, 7.637, 5.744], [1.171, 3.907, 1.78], [7.07, 6.419, 10.622], [7.732, 10.555, 3.768], [9.395, 4.535, 5.568], [2.715, 2.588, 6.617], [0.556, 4.26, 4.182], [4.017, 8.596, 1.844], [10.985, 2.285, 2.318], [9.676, 0.928, 8.682], [5.312, 8.479, 3.952], [8.264, 1.268, 1.775], [5.853, 7.871, 7.783], [7.994, 5.805, 7.834], [11.818, 9.562, 11.541], [3.028, 5.208, 7.887], [4.774, 4.219, 5.18], [8.899, 11.485, 6.127], [3.908, 9.992, 10.126], [5.853, 4.096, 8.392], [1.105, 6.996, 4.114], [10.709, 6.918, 7.802], [1.637, 6.803, 1.106], [10.7, 10.218, 7.728], [1.639, 1.195, 2.05], [5.338, 4.867, 1.138], [5.109, 1.734, 3.097], [4.159, 7.091, 11.308], [9.267, 4.182, 0.42], [6.367, 6.529, 5.453], [4.072, 1.822, 9.089], [7.052, 11.192, 7.969], [3.023, 5.418, 3.139], [2.144, 11.539, 8.46], [6.414, 9.339, 0.253], [7.249, 9.152, 5.869], [1.399, 1.7, 10.656], [10.397, 6.505, 10.734], [1.425, 9.604, 2.184], [0.961, 8.615, 8.429], [10.284, 11.097, 1.69], [10.368, 9.665, 4.175], [8.395, 7.821, 2.88], [5.943, 0.145, 10.63], [0.281, 1.536, 7.899], [8.574, 2.129, 4.68], [11.092, 5.873, 2.139], [3.582, 7.334, 5.76], [8.176, 3.008, 7.879], [6.956, 2.841, 10.827], [3.547, 11.42, 3.743], [0.314, 4.833, 6.893], [10.494, 1.291, 11.351]]}}, "notes_on_the_results": {"why_null": "Values of youngs_modulus_gpa, bulk_modulus_gpa and shear_modulus_gpa that aren't known to be sound are left out."}, "run_times": ["r²SCAN response to a field in our DFT code, 8 runs (100 to 101 atoms): 42 to 52 s each on one H100.", "r²SCAN+rVV10 relaxation in our DFT code, 4 runs (100 to 101 atoms): 279 to 643 s each on 8 vCPUs (Intel Xeon).", "r²SCAN+rVV10 force constants in our DFT code, along moves proposed by the learned potential PET-MAD-S 1.6, 4 runs (100 to 101 atoms): 258 to 691 s each on 8 vCPUs (AMD EPYC, Intel Xeon)."]}